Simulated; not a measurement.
{"formula": "BaPb2BrF5", "space_group": "P4/nmm", "property": "refractive index and optical absorption", "method": {"name": "r²SCAN with spin–orbit coupling, by independent particles, with the shift that would give HSE06's gap without the coupling, and without excitons, local fields or phonons", "program": "dft", "known_error": "In our tests it missed 15 measured gaps of compounds of Tl, Pb or Bi by 0.4 eV on average, mostly too low, and eight refractive indices were 4% too high."}, "notes": ["Each transition is smeared by 0.1 eV, which limits how well an onset is placed.", "In our tests on five halides of Tl or Pb, HSE06's gap with the coupling was 0.4 to 1.0 eV narrower than the measured one.", "The remaining notes are on the crystal's structure and ground state.", "Without spin–orbit coupling, the gap in r²SCAN of a halide of Tl or Pb is typically about 10% too narrow.", "With spin–orbit coupling a gap in r²SCAN is usually too narrow, so it needn't be nearer the real one than the gap without."], "values": {"refractive_index_at_long_wavelengths": 1.92, "electronic_permittivity": 3.67, "refractive_index_at_589_nm": 1.97, "refractive_index_at_589_nm_by_polarisation": {"across c": 1.99, "along c": 1.94}, "birefringence_at_long_wavelengths": 0.044, "birefringence_at_589_nm": 0.057, "abbe_number": 22, "onset_of_direct_absorption_at_1_per_μm_eV": 4.23, "onset_above_band_gap_eV": 0.25, "onset_of_direct_absorption_at_10_per_μm_eV": 4.58, "direct_absorption_at_589_nm_per_μm": 0, "efficiency_of_an_ideal_solar_cell_0.5_μm_thick_by_direct_absorption_percent": 0.0}, "structure": {"origin_choice": 2, "cell": {"a": 5.954, "c": 9.731}, "sites": [["Ba", "2a", 0.75, 0.25, 0], ["Pb", "2c", 0.25, 0.25, 0.2752], ["Pb", "2c", 0.25, 0.25, 0.6795], ["Br", "2b", 0.75, 0.25, 0.5], ["F", "2c", 0.25, 0.25, 0.0387], ["F", "8j", 0.0156, 0.0156, 0.8137]], "relaxed_in": "r²SCAN", "starting_structure": "a calculated one from the Materials Project"}, "ground_state": {"method": "r²SCAN", "program": "dft", "energy_above_hull_meV_per_atom": 0, "magnetic_order": "none"}, "notes_on_the_results": {"notes": ["Every transition is moved up by 0.54 eV, which without the coupling would make the least direct gap 4.49 eV, as in HSE06. The coupling narrows r²SCAN's least direct gap by 0.36 eV, to 3.59 eV, which the shift makes 4.13 eV. It narrows r²SCAN's band gap by 0.35 eV, and the same change turns the 4.33 eV in HSE06 into 3.98 eV.", "Some polarisation reaches 1 per μm at 4.15 eV, and at 4.31 eV all of them do, a spread of 0.16 eV. By axis, it is first reached at 4.31 eV across c and 4.15 eV along c.", "Up to 11 eV, the mean ε₂, smoothed, has peaks of 4.0 at 4.9 eV, 3.8 at 5.7 eV, 4.4 at 7.6 eV and 2.4 at 9.8 eV.", "Without the coupling, by the same functional and shift, absorption would reach 1 per μm at 4.64 eV, which is 0.31 eV above its band gap of 4.33 eV; the spread between polarisations would be 0.33 eV; the index at 589 nm would be 1.94; the Abbe number would be 26.4; a film's efficiency would be 0.0%."]}, "run_times": {"this_property": ["r²SCAN single point, 2 runs (18 atoms): 10 s (36 k-points) and 20 s (128 k-points) on 4 vCPUs (AMD EPYC).", "HSE06 single point with band energies (18 atoms, 18 k-points, bands at 4 k-points): 25 s on 16 vCPUs (AMD EPYC).", "r²SCAN+SOC single point with band energies (18 atoms, 36 k-points, with a search for the band edges over many further k-points): 14 s on 16 vCPUs (AMD EPYC).", "r²SCAN+SOC single point with independent-particle optics (18 atoms, 75 k-points, 4,800-point k-mesh for the optics, 156 empty bands): 92 min on 32 vCPUs (Intel Xeon).", "r²SCAN single point with independent-particle optics (18 atoms, 75 k-points, 4,800-point k-mesh for the optics, 78 empty bands): 4.8 min on 16 vCPUs (AMD EPYC).", "r²SCAN single point with independent-particle optics (18 atoms, 75 k-points, 78 empty bands): 7.6 min on 4 vCPUs (AMD EPYC).", "Together these used 51 vCPU-hours."]}}